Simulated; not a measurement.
{"formula": "PuGeF6", "space_group": "R-3m", "property": "Bader charges", "method": {"name": "r²SCAN+U (U = 1 eV on Pu), with Bader's analysis of the density", "program": "our DFT code", "known_error": "In our tests on over 100 crystals, our DFT code's and VASP's mean charges of an element differed by 0.01 e in the median, and by about 0.3 e at most, in perchlorates, where our DFT code's match a calculation with all the electrons."}, "notes": ["A Bader charge is not an oxidation state: in a salt it's usually smaller, and in an alloy it also counts how the atoms share the space.", "Our own script averages the atoms' charges, and gives any maximum of the density on a bond between two like atoms of a non-metal or metalloid to those atoms.", "The values leave out spin–orbit coupling.", "The remaining notes are on the crystal's structure and ground state.", "An order of f orbitals can distort a crystal far more here than it really does.", "r²SCAN+U can choose the wrong magnetic order, or give one to a crystal that really has none."], "caution": "The crystal's structure or ground state is in some doubt; see the notes after the results.", "structure": {"cell": {"a": 6.092, "c": 15.638}, "sites": [["Pu", "3a", 0, 0, 0], ["Ge", "3b", 0, 0, 0.5], ["F", "18h", 0.1639, 0.8361, 0.084]], "relaxed_in": "r²SCAN+U (U = 1 eV on Pu)", "starting_structure": "a calculated one from the Alexandria database"}, "values": {"mean_charges_e": {"Pu": 2.75, "Ge": 1.68, "F": -0.74}, "mean_basin_volumes_Å3": {"Pu": 16.8, "Ge": 13.8, "F": 17.6}}, "ground_state": {"method": "r²SCAN+U", "program": "our DFT code", "energy_above_hull_meV_per_atom": 256, "magnetic_order": "antiferromagnetic"}, "notes_on_the_results": {"notes": ["The basins leave out 19% of the cell, where the density is under 0.001 electrons per bohr³.", "The remaining notes are on the crystal's structure and ground state.", "The crystal's relaxation began in space group Fm-3m with 8 atoms in the primitive cell, and didn't keep that symmetry.", "The ground state's moments on plutonium are the spins alone, without the orbital moments that spin–orbit coupling brings. The real moments on plutonium, and their order, may be quite different, or they may vanish."]}, "run_times": {"this_property": ["Our DFT code, r²SCAN+U single point with Bader charges (16 atoms, 108 k-points, spin-polarised): 78 s on 4 vCPUs (Intel Xeon)."]}}